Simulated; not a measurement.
{"pair": "As–Hf", "atomic_numbers": [33, 72], "series": ["Short-range repulsion between As and another atom", "Short-range repulsion between Hf and another atom"], "about": "The energy of two neutral atoms as they're pushed together, over that of the separate atoms in the same method. It sets how an ion scatters and slows in plasma etching, sputtering and implantation. Each value is that of the lowest electronic state found with the nuclei at rest. A real collision can be too fast to stay in that state, and can eject electrons, and in a solid the neighbours change the last few eV.", "method": "All-electron calculations in PySCF, spin-unrestricted, with scalar relativity (spin-free X2C), Gaussian nuclei, density fitting and no spin–orbit coupling. The basis is Dyall's uncontracted all-electron triple-zeta one, to which we added even-tempered diffuse functions, and d and f functions in its gaps. It has no counterpoise correction. Of the functionals, r²SCAN is the main one, and only ωB97M-V has a term for dispersion.", "search": "At each distance r²SCAN searched the spins and the numbers of filled σ, π, δ and φ orbitals, in the like double-zeta basis, with real orbitals and the symmetry C2v. It moved one electron at a time, tried the neighbouring distances' configurations and orbitals, and tried opposite spins on the two atoms. The other methods ranked up to twelve of its configurations within 2 eV of its lowest, in that basis. Its own lowest few and each of theirs were then run in the triple-zeta basis, where each method gives its lowest. They all start from r²SCAN's orbitals, so they can miss a state that it puts higher or lacks, as where Hartree–Fock would part the two spins further, or slide into another of the same symmetry. No solution's stability was tested, so one may be a saddle point, and too high. For each free atom, up to eight within 2 eV were run in every method. A d-block atom was also run from every high-spin filling of its s and d orbitals, and of their hybrids. Under about 100 eV, Hartree–Fock then made a like search of its own for the pair, and gives the lower of its two results. MP2 and CCSD(T) weren't run on that search's states.", "correlated_methods": "CCSD(T) is unrestricted MP2 in the triple-zeta basis, plus the difference between CCSD(T) and MP2 in the double-zeta one, without its highest empty orbitals. For the pair it's the lowest over the configurations that are lowest in r²SCAN, ωB97M-V or MP2. A run with an amplitude over 0.6 has broken down, and isn't counted, for the pair or for an atom. CCSD(T) also needs the same Hartree–Fock determinant in both bases. So under 100 eV it isn't given where a jump in the difference between their MP2 correlation energies suggests otherwise, as at about 0.2% of points. MP2 and CCSD(T) correlate the outer 41 of the 105 electrons, and are given only at distances where a gap still lies between those and the rest. In MP2 tests of four heavy pairs that freeze shallow shells, that raised the repulsion by up to 4% at 20 to 110 eV, and by up to 16% at a few eV.", "formulas": "ZBL, Kr–C and Molière aren't calculations of this pair. They're the general screened Coulomb formulas that simulators of sputtering and implantation use, with the last two on Firsov's screening length, as in SDTrimSP's manual (Mutzke et al., report IPP 2019-02).", "numerical_checks": "A sample of 89 pairs was searched again, about twice as widely. Atoms with open d shells are the hardest to search, and there is one such atom in 39 of those pairs, and two in 14. Of the sample's 1845 distances, the second search was over 0.05 eV lower at 5 (at worst by 0.08 eV, for Mg–La at 2.2 Å, or 4% of its energy of 2.11 eV), and the first at 4 (at worst by 0.12 eV, for Br–Zr at 2 Å, or 7.1% of its energy of -1.67 eV). At 24 test geometries of 12 pairs, a much finer grid, exact integrals on the same density, and dropping fewer nearly dependent functions each moved r²SCAN's repulsion by at most 0.004 eV, and at most 0.7%.", "lab_check": "This sort of pair hasn't been checked against measurements, which we have only for pairs of noble gases. Pairs of noble gases missed our check against 26 curves of 14 pairs, which were fitted to the scattering of fast beams between 1954 and 1974, and mostly come from one review (Leonas, Sov. Phys. Usp. 15, 266 (1973)). At the middles of those curves, from 0.4 to 78 eV, r²SCAN's closest approach is off by a mean 5.4% (the mark was 5%, the signed mean is +3.7% and the worst 13%), CCSD(T)'s by 5.4% and the ZBL formula's by 9.7%. In its changes between pairs, of a mean 0.61 Å, r²SCAN is off by 21% (the mark was a third), with the right sign in 219 of the 222 over 0.1 Å.", "doubts": ["All the methods lack spin–orbit coupling, which is strong in Hf. In rough tests of six pairs with W, Pt, Pb or Bi (smeared r²SCAN without spin, in the double-zeta basis), it raised the repulsion by 8 to 48% at 2 to 5 eV, and moved it by up to 5% near 35 eV, and by at most 0.6% over 200 eV. So the last few eV are probably too low, and the free atom's spin needn't be the real one's.", "Some of these results are doubtful; see the notes after them."], "free_atoms_in_r²SCAN": {"As": {"spin": 3, "highest_filled_level_eV": -6.31}, "Hf": {"spin": 2, "highest_filled_level_eV": -3.78}}, "energies_eV": [{"distance_Å": 0.35, "r²SCAN": 8230.1, "LDA": 8213.1, "PBE0": 8225.1, "ωB97M-V": 8229.6, "Hartree–Fock": 8228.1, "ZBL": 9138.6, "Kr–C": 8355.2, "Molière": 9453.8}, {"distance_Å": 0.4, "r²SCAN": 5566.8, "LDA": 5553.8, "PBE0": 5563.6, "ωB97M-V": 5567.5, "Hartree–Fock": 5566.1, "ZBL": 6303.7, "Kr–C": 5718.8, "Molière": 6767.4}, {"distance_Å": 0.45, "r²SCAN": 3904.3, "LDA": 3893.7, "PBE0": 3902.3, "ωB97M-V": 3905.7, "Hartree–Fock": 3905.2, "ZBL": 4471.0, "Kr–C": 4019.5, "Molière": 4948.0}, {"distance_Å": 0.5, "r²SCAN": 2808.4, "LDA": 2799.6, "PBE0": 2807.2, "ωB97M-V": 2810.2, "Hartree–Fock": 2811.0, "ZBL": 3243.5, "Kr–C": 2887.8, "Molière": 3674.5}, {"distance_Å": 0.6, "r²SCAN": 1492.5, "LDA": 1485.6, "PBE0": 1492.2, "ωB97M-V": 1494.3, "Hartree–Fock": 1497.1, "MP2": 1489.2, "CCSD(T)": 1492.2, "ZBL": 1799.0, "Kr–C": 1570.8, "Molière": 2094.5}, {"distance_Å": 0.7, "r²SCAN": 818.6, "LDA": 813.8, "PBE0": 818.8, "ωB97M-V": 820.3, "Hartree–Fock": 822.0, "MP2": 815.3, "CCSD(T)": 817.8, "ZBL": 1051.8, "Kr–C": 901.0, "Molière": 1231.1}, {"distance_Å": 0.8, "r²SCAN": 477.3, "LDA": 473.4, "PBE0": 477.7, "ωB97M-V": 478.8, "Hartree–Fock": 481.1, "MP2": 474.6, "CCSD(T)": 476.7, "ZBL": 639.5, "Kr–C": 537.1, "Molière": 739.3}, {"distance_Å": 0.9, "r²SCAN": 292.0, "LDA": 288.7, "PBE0": 292.6, "ωB97M-V": 293.5, "Hartree–Fock": 296.1, "MP2": 290.0, "CCSD(T)": 292.0, "ZBL": 401.1, "Kr–C": 329.2, "Molière": 451.2}, {"distance_Å": 1.0, "r²SCAN": 182.7, "LDA": 179.7, "PBE0": 183.3, "ωB97M-V": 184.3, "Hartree–Fock": 187.3, "MP2": 181.3, "CCSD(T)": 183.1, "ZBL": 258.1, "Kr–C": 206.0, "Molière": 278.8}, {"distance_Å": 1.1, "r²SCAN": 115.5, "LDA": 112.8, "PBE0": 116.1, "ωB97M-V": 117.0, "Hartree–Fock": 120.3, "MP2": 114.4, "CCSD(T)": 116.2, "ZBL": 169.9, "Kr–C": 130.9, "Molière": 174.0}, {"distance_Å": 1.2, "r²SCAN": 73.65, "LDA": 71.34, "PBE0": 74.23, "ωB97M-V": 75.0, "Hartree–Fock": 78.28, "MP2": 72.82, "CCSD(T)": 74.48, "ZBL": 114.2, "Kr–C": 84.13, "Molière": 109.5}, {"distance_Å": 1.3, "r²SCAN": 47.48, "LDA": 45.2, "PBE0": 48.01, "ωB97M-V": 48.36, "Hartree–Fock": 51.89, "MP2": 46.88, "CCSD(T)": 48.0, "ZBL": 78.1, "Kr–C": 54.59, "Molière": 69.4}, {"distance_Å": 1.4, "r²SCAN": 30.37, "LDA": 28.37, "PBE0": 30.89, "ωB97M-V": 31.24, "Hartree–Fock": 34.5, "MP2": 30.01, "CCSD(T)": 31.08, "ZBL": 54.34, "Kr–C": 35.69, "Molière": 44.25}, {"distance_Å": 1.5, "r²SCAN": 18.81, "LDA": 16.8, "PBE0": 19.19, "ωB97M-V": 19.43, "Hartree–Fock": 22.88, "MP2": 18.43, "CCSD(T)": 19.34, "ZBL": 38.38, "Kr–C": 23.47, "Molière": 28.36}, {"distance_Å": 1.6, "r²SCAN": 11.04, "LDA": 9.05, "PBE0": 11.26, "ωB97M-V": 11.49, "Hartree–Fock": 15.01, "MP2": 10.55, "CCSD(T)": 11.4, "ZBL": 27.49, "Kr–C": 15.51, "Molière": 18.25}, {"distance_Å": 1.8, "r²SCAN": 1.867, "LDA": 0.155, "PBE0": 2.026, "ωB97M-V": 2.357, "Hartree–Fock": 5.539, "MP2": 1.457, "CCSD(T)": 2.267, "ZBL": 14.61, "Kr–C": 6.861, "Molière": 7.648}, {"distance_Å": 2.0, "r²SCAN": -2.103, "LDA": -3.653, "PBE0": -1.985, "ωB97M-V": -1.596, "Hartree–Fock": 1.313, "MP2": -2.493, "CCSD(T)": -1.818, "ZBL": 8.079, "Kr–C": 3.075, "Molière": 3.245}, {"distance_Å": 2.2, "r²SCAN": -3.376, "LDA": -4.846, "PBE0": -3.279, "ωB97M-V": -2.85, "Hartree–Fock": -0.165, "MP2": -3.156, "CCSD(T)": -3.202, "ZBL": 4.602, "Kr–C": 1.392, "Molière": 1.391}], "closest_approach": {"about": "The turning point of a head-on collision with that energy in the centre-of-mass frame, by interpolating each method's energies.", "values": [{"energy_eV": 1, "distance_Å": {"r²SCAN": 1.831, "LDA": 1.771, "PBE0": 1.837, "ωB97M-V": 1.85, "Hartree–Fock": 2.025, "MP2": 1.816, "CCSD(T)": 1.846, "ZBL": 2.781, "Kr–C": 2.284, "Molière": 2.278}, "formulas'_errors_in_%_of_r²SCAN's_distance": {"ZBL": 51.9, "Kr–C": 24.7, "Molière": 24.4}, "of_the_methods_but_Hartree–Fock": {"spread_in_%_of_r²SCAN's_distance": 4.3, "against_ZBL": "all stop the atoms closer together"}}, {"energy_eV": 3, "distance_Å": {"r²SCAN": 1.764, "LDA": 1.716, "PBE0": 1.769, "ωB97M-V": 1.779, "Hartree–Fock": 1.899, "MP2": 1.752, "CCSD(T)": 1.776, "ZBL": 2.358, "Kr–C": 2.006, "Molière": 2.018}, "formulas'_errors_in_%_of_r²SCAN's_distance": {"ZBL": 33.7, "Kr–C": 13.7, "Molière": 14.4}, "of_the_methods_but_Hartree–Fock": {"spread_in_%_of_r²SCAN's_distance": 3.5, "against_ZBL": "all stop the atoms closer together"}}, {"energy_eV": 10, "distance_Å": {"r²SCAN": 1.616, "LDA": 1.585, "PBE0": 1.62, "ωB97M-V": 1.624, "Hartree–Fock": 1.687, "MP2": 1.608, "CCSD(T)": 1.622, "ZBL": 1.927, "Kr–C": 1.707, "Molière": 1.738}, "formulas'_errors_in_%_of_r²SCAN's_distance": {"ZBL": 19.2, "Kr–C": 5.6, "Molière": 7.5}, "of_the_methods_but_Hartree–Fock": {"spread_in_%_of_r²SCAN's_distance": 2.4, "against_ZBL": "all stop the atoms closer together"}}, {"energy_eV": 30, "distance_Å": {"r²SCAN": 1.403, "LDA": 1.388, "PBE0": 1.406, "ωB97M-V": 1.409, "Hartree–Fock": 1.434, "MP2": 1.4, "CCSD(T)": 1.408, "ZBL": 1.573, "Kr–C": 1.441, "Molière": 1.487}, "formulas'_errors_in_%_of_r²SCAN's_distance": {"ZBL": 12.2, "Kr–C": 2.8, "Molière": 6.0}, "of_the_methods_but_Hartree–Fock": {"spread_in_%_of_r²SCAN's_distance": 1.5, "against_ZBL": "all stop the atoms closer together"}}, {"energy_eV": 100, "distance_Å": {"r²SCAN": 1.132, "LDA": 1.126, "PBE0": 1.133, "ωB97M-V": 1.135, "Hartree–Fock": 1.143, "MP2": 1.13, "CCSD(T)": 1.134, "ZBL": 1.234, "Kr–C": 1.161, "Molière": 1.22}, "formulas'_errors_in_%_of_r²SCAN's_distance": {"ZBL": 9.1, "Kr–C": 2.5, "Molière": 7.8}, "of_the_methods_but_Hartree–Fock": {"spread_in_%_of_r²SCAN's_distance": 0.8, "against_ZBL": "all stop the atoms closer together"}}, {"energy_eV": 300, "distance_Å": {"r²SCAN": 0.894, "LDA": 0.892, "PBE0": 0.895, "ωB97M-V": 0.895, "Hartree–Fock": 0.897, "MP2": 0.893, "CCSD(T)": 0.894, "ZBL": 0.965, "Kr–C": 0.919, "Molière": 0.985}, "formulas'_errors_in_%_of_r²SCAN's_distance": {"ZBL": 7.9, "Kr–C": 2.8, "Molière": 10.1}, "of_the_methods_but_Hartree–Fock": {"spread_in_%_of_r²SCAN's_distance": 0.4, "against_ZBL": "all stop the atoms closer together"}}, {"energy_eV": 1000, "distance_Å": {"r²SCAN": 0.666, "LDA": 0.665, "PBE0": 0.666, "ωB97M-V": 0.666, "Hartree–Fock": 0.666, "MP2": 0.665, "CCSD(T)": 0.665, "ZBL": 0.71, "Kr–C": 0.681, "Molière": 0.74}, "formulas'_errors_in_%_of_r²SCAN's_distance": {"ZBL": 6.6, "Kr–C": 2.3, "Molière": 11.2}, "of_the_methods_but_Hartree–Fock": {"spread_in_%_of_r²SCAN's_distance": 0.2, "against_ZBL": "all stop the atoms closer together"}}, {"energy_eV": 3000, "distance_Å": {"r²SCAN": 0.4899, "LDA": 0.4894, "PBE0": 0.4898, "ωB97M-V": 0.49, "Hartree–Fock": 0.49, "ZBL": 0.513, "Kr–C": 0.4941, "Molière": 0.535}, "formulas'_errors_in_%_of_r²SCAN's_distance": {"ZBL": 4.6, "Kr–C": 0.9, "Molière": 9.3}, "of_the_methods_but_Hartree–Fock": {"spread_in_%_of_r²SCAN's_distance": 0.1, "against_ZBL": "all stop the atoms closer together"}}]}, "momentum_transfer_cross_section": {"about": "The classical scattering integral of 1 − cos θ over the impact area, at that energy in the centre-of-mass frame, by our own quadrature. A calculated curve counts only where it's positive, so the pair's attraction is left out. The nuclear stopping is the energy that the moving atom loses to one at rest, integrated over the impact area, and so is that area times half its loss in a head-on collision. It's for the elements' mean masses, and leaves out electronic stopping.", "values": [{"energy_eV": 100, "area_Å²": {"r²SCAN": 4.65, "LDA": 4.6, "PBE0": 4.67, "ωB97M-V": 4.68, "Hartree–Fock": 4.75, "MP2": 4.64, "CCSD(T)": 4.67, "ZBL": 5.53, "Kr–C": 4.82, "Molière": 5.26}, "formulas'_errors_in_%_of_r²SCAN's_area": {"ZBL": 18.8, "Kr–C": 3.7, "Molière": 13.0}, "nuclear_stopping": {"As on Hf": {"energy_in_the_laboratory_eV": 142, "eV_Å²": {"r²SCAN": 275.0, "ZBL": 327.0}}, "Hf on As": {"energy_in_the_laboratory_eV": 338, "eV_Å²": {"r²SCAN": 656.0, "ZBL": 779.0}}}}, {"energy_eV": 300, "area_Å²": {"r²SCAN": 2.97, "LDA": 2.95, "PBE0": 2.97, "ωB97M-V": 2.98, "Hartree–Fock": 2.99, "MP2": 2.96, "CCSD(T)": 2.97, "ZBL": 3.45, "Kr–C": 3.11, "Molière": 3.52}, "formulas'_errors_in_%_of_r²SCAN's_area": {"ZBL": 16.1, "Kr–C": 4.8, "Molière": 18.4}, "nuclear_stopping": {"As on Hf": {"energy_in_the_laboratory_eV": 426, "eV_Å²": {"r²SCAN": 527.0, "ZBL": 612.0}}, "Hf on As": {"energy_in_the_laboratory_eV": 1015, "eV_Å²": {"r²SCAN": 1260.0, "ZBL": 1460.0}}}}, {"energy_eV": 1000, "area_Å²": {"r²SCAN": 1.68, "LDA": 1.67, "PBE0": 1.68, "ωB97M-V": 1.68, "Hartree–Fock": 1.68, "MP2": 1.67, "CCSD(T)": 1.68, "ZBL": 1.93, "Kr–C": 1.77, "Molière": 2.07}, "formulas'_errors_in_%_of_r²SCAN's_area": {"ZBL": 14.9, "Kr–C": 5.4, "Molière": 23.7}, "nuclear_stopping": {"As on Hf": {"energy_in_the_laboratory_eV": 1420, "eV_Å²": {"r²SCAN": 991.0, "ZBL": 1140.0}}, "Hf on As": {"energy_in_the_laboratory_eV": 3382, "eV_Å²": {"r²SCAN": 2360.0, "ZBL": 2710.0}}}}, {"energy_eV": 3000, "area_Å²": {"r²SCAN": 0.942, "LDA": 0.94, "PBE0": 0.941, "ωB97M-V": 0.942, "Hartree–Fock": 0.942, "ZBL": 1.04, "Kr–C": 0.967, "Molière": 1.15}, "formulas'_errors_in_%_of_r²SCAN's_area": {"ZBL": 10.9, "Kr–C": 2.7, "Molière": 21.8}, "nuclear_stopping": {"As on Hf": {"energy_in_the_laboratory_eV": 4259, "eV_Å²": {"r²SCAN": 1670.0, "ZBL": 1850.0}}, "Hf on As": {"energy_in_the_laboratory_eV": 10147, "eV_Å²": {"r²SCAN": 3980.0, "ZBL": 4410.0}}}}]}, "electronic_states": {"about": "In r²SCAN. The screening is the energy as a share of the bare nuclei's repulsion. The spin is the excess of electrons with one spin over those with the other, or 2S. Where S² is well over S(S + 1), the determinant mixes several spin states, and its spin needn't be the true ground state's. Other methods' spins are given where their lowest configuration's differs. A dipole is positive if the second atom's end is. The next configuration's energy is over the lowest's, and is given only where one that was run lies within 1 eV. It has to differ in its numbers of σ, π, δ or φ electrons, or of doubly filled orbitals.", "values": [{"distance_Å": 0.35, "screening": 0.0842, "electrons": "37 σ, 44 π, 20 δ, 4 φ", "spin": 1, "S²": 0.76, "highest_filled_level_eV": -5.67, "dipole_D": -1.25, "starts_tried": 5}, {"distance_Å": 0.4, "screening": 0.0651, "electrons": "37 σ, 44 π, 20 δ, 4 φ", "spin": 1, "S²": 0.76, "highest_filled_level_eV": -4.77, "dipole_D": -0.28, "starts_tried": 5}, {"distance_Å": 0.45, "screening": 0.0514, "electrons": "37 σ, 44 π, 20 δ, 4 φ", "spin": 1, "S²": 0.75, "highest_filled_level_eV": -4.48, "dipole_D": 0.49, "starts_tried": 6}, {"distance_Å": 0.5, "screening": 0.041, "electrons": "37 σ, 44 π, 20 δ, 4 φ", "spin": 1, "S²": 0.75, "highest_filled_level_eV": -4.56, "dipole_D": 1.45, "starts_tried": 7}, {"distance_Å": 0.6, "screening": 0.0262, "electrons": "38 σ, 43 π, 20 δ, 4 φ", "spin": 1, "S²": 0.75, "highest_filled_level_eV": -5.2, "dipole_D": 4.72, "next_configuration_eV": 0.15, "starts_tried": 14}, {"distance_Å": 0.7, "screening": 0.0167, "electrons": "38 σ, 44 π, 19 δ, 4 φ", "spin": 1, "S²": 0.75, "highest_filled_level_eV": -5.06, "dipole_D": 4.16, "starts_tried": 15}, {"distance_Å": 0.8, "screening": 0.0112, "electrons": "38 σ, 44 π, 19 δ, 4 φ", "spin": 1, "S²": 0.75, "highest_filled_level_eV": -3.87, "dipole_D": 3.58, "starts_tried": 15}, {"distance_Å": 0.9, "screening": 0.00768, "electrons": "39 σ, 44 π, 18 δ, 4 φ", "spin": 3, "S²": 3.76, "highest_filled_level_eV": -4.16, "dipole_D": 0.6, "spin_in_other_methods": {"LDA": 1, "ωB97M-V": 1, "MP2": 1}, "next_configuration_eV": 0.13, "starts_tried": 16}, {"distance_Å": 1.0, "screening": 0.00534, "electrons": "39 σ, 44 π, 18 δ, 4 φ", "spin": 3, "S²": 3.76, "highest_filled_level_eV": -4.32, "dipole_D": 0.98, "starts_tried": 16}, {"distance_Å": 1.1, "screening": 0.00371, "electrons": "39 σ, 44 π, 18 δ, 4 φ", "spin": 3, "S²": 3.76, "highest_filled_level_eV": -4.27, "dipole_D": 1.27, "starts_tried": 17}, {"distance_Å": 1.2, "screening": 0.00258, "electrons": "39 σ, 44 π, 18 δ, 4 φ", "spin": 3, "S²": 3.76, "highest_filled_level_eV": -3.7, "dipole_D": 1.4, "next_configuration_eV": 0.2, "starts_tried": 52}, {"distance_Å": 1.3, "screening": 0.0018, "electrons": "40 σ, 44 π, 17 δ, 4 φ", "spin": 1, "S²": 1.07, "highest_filled_level_eV": -4.06, "dipole_D": -0.9, "spin_in_other_methods": {"Hartree–Fock": 3}, "next_configuration_eV": 0.01, "starts_tried": 46}, {"distance_Å": 1.4, "screening": 0.00124, "electrons": "40 σ, 44 π, 17 δ, 4 φ", "spin": 1, "S²": 1.43, "highest_filled_level_eV": -4.17, "dipole_D": -0.66, "spin_in_other_methods": {"Hartree–Fock": 3}, "next_configuration_eV": 0.02, "starts_tried": 51}, {"distance_Å": 1.5, "screening": 0.000825, "electrons": "41 σ, 44 π, 16 δ, 4 φ", "spin": 1, "S²": 1.4, "highest_filled_level_eV": -4.44, "dipole_D": 0.51, "spin_in_other_methods": {"Hartree–Fock": 3}, "next_configuration_eV": 0.19, "starts_tried": 51}, {"distance_Å": 1.6, "screening": 0.000516, "electrons": "41 σ, 44 π, 16 δ, 4 φ", "spin": 1, "S²": 1.14, "highest_filled_level_eV": -4.58, "dipole_D": 0.98, "next_configuration_eV": 0.37, "starts_tried": 47}, {"distance_Å": 1.8, "screening": 9.82e-05, "electrons": "41 σ, 44 π, 16 δ, 4 φ", "spin": 1, "S²": 0.76, "highest_filled_level_eV": -4.81, "dipole_D": 2.94, "next_configuration_eV": 0.9, "starts_tried": 40}, {"distance_Å": 2.0, "screening": -0.000123, "electrons": "41 σ, 44 π, 16 δ, 4 φ", "spin": 1, "S²": 0.76, "highest_filled_level_eV": -4.84, "dipole_D": 4.03, "next_configuration_eV": 0.93, "starts_tried": 37}, {"distance_Å": 2.2, "screening": -0.000217, "electrons": "41 σ, 44 π, 16 δ, 4 φ", "spin": 1, "S²": 0.76, "highest_filled_level_eV": -4.9, "dipole_D": 4.61, "next_configuration_eV": 0.77, "starts_tried": 37}]}, "convergence_with_the_basis": [{"distance_Å": 0.5, "r²SCAN_eV": {"double_zeta": 2839.4, "triple_zeta": 2808.4, "quadruple_zeta": 2803.2}, "triple_over_quadruple_in_%": 0.2}, {"distance_Å": 0.9, "r²SCAN_eV": {"double_zeta": 295.5, "triple_zeta": 292.0, "quadruple_zeta": 290.6}, "triple_over_quadruple_in_%": 0.5}, {"distance_Å": 1.4, "r²SCAN_eV": {"double_zeta": 30.55, "triple_zeta": 30.37, "quadruple_zeta": 30.1}, "triple_over_quadruple_in_%": 0.9}, {"distance_Å": 1.8, "r²SCAN_eV": {"double_zeta": 1.858, "triple_zeta": 1.867, "quadruple_zeta": 1.837}, "triple_over_quadruple_in_%": 1.6}], "against_VASP": {"about": "How close VASP's PAW files can come. These are other runs than those above: r²SCAN without spin and with Fermi smearing of 0.3 eV, for the pair and its atoms, so that both codes treat spin and occupations alike. The values are free energies. VASP had its PBE-made files, a cubic box of 11 Å and the stated cutoff. Its error is against PySCF with all electrons, and includes those of its frozen cores, its overlapping spheres, its cutoff and its box, and that of PySCF's basis. The box's reached 3.5% in tests with Cs, at 3 eV. VASP's error is given as a percentage only where the all-electron repulsion is over 3 eV. A null is a run that didn't converge or finish, as VASP's may not where its spheres overlap far.", "values": [{"distance_Å": 1.0, "all_electrons_eV": 181.9, "VASP_eV": {"As and Hf at 400 eV": 67.51, "As_d and Hf_pv at 400 eV": 195.2, "As_sv_GW and Hf_sv_GW at 900 eV": 189.2}, "error_in_%": {"As and Hf at 400 eV": -62.9, "As_d and Hf_pv at 400 eV": 7.3, "As_sv_GW and Hf_sv_GW at 900 eV": 4.0}}, {"distance_Å": 1.1, "all_electrons_eV": 114.9, "VASP_eV": {"As and Hf at 400 eV": 50.83, "As_d and Hf_pv at 400 eV": 122.2, "As_sv_GW and Hf_sv_GW at 900 eV": 115.6}, "error_in_%": {"As and Hf at 400 eV": -55.7, "As_d and Hf_pv at 400 eV": 6.4, "As_sv_GW and Hf_sv_GW at 900 eV": 0.6}}, {"distance_Å": 1.2, "all_electrons_eV": 72.81, "VASP_eV": {"As and Hf at 400 eV": 38.01, "As_d and Hf_pv at 400 eV": 75.75, "As_sv_GW and Hf_sv_GW at 900 eV": 72.1}, "error_in_%": {"As and Hf at 400 eV": -47.8, "As_d and Hf_pv at 400 eV": 4.0, "As_sv_GW and Hf_sv_GW at 900 eV": -1.0}}, {"distance_Å": 1.3, "all_electrons_eV": 46.26, "VASP_eV": {"As and Hf at 400 eV": 28.13, "As_d and Hf_pv at 400 eV": 46.63, "As_sv_GW and Hf_sv_GW at 900 eV": 45.67}, "error_in_%": {"As and Hf at 400 eV": -39.2, "As_d and Hf_pv at 400 eV": 0.8, "As_sv_GW and Hf_sv_GW at 900 eV": -1.3}}, {"distance_Å": 1.4, "all_electrons_eV": 29.2, "VASP_eV": {"As and Hf at 400 eV": 20.27, "As_d and Hf_pv at 400 eV": 28.44, "As_sv_GW and Hf_sv_GW at 900 eV": 28.91}, "error_in_%": {"As and Hf at 400 eV": -30.6, "As_d and Hf_pv at 400 eV": -2.6, "As_sv_GW and Hf_sv_GW at 900 eV": -1.0}}, {"distance_Å": 1.5, "all_electrons_eV": 17.68, "VASP_eV": {"As and Hf at 400 eV": 13.65, "As_d and Hf_pv at 400 eV": 16.77, "As_sv_GW and Hf_sv_GW at 900 eV": 17.57}, "error_in_%": {"As and Hf at 400 eV": -22.8, "As_d and Hf_pv at 400 eV": -5.1, "As_sv_GW and Hf_sv_GW at 900 eV": -0.6}}, {"distance_Å": 1.6, "all_electrons_eV": 9.727, "VASP_eV": {"As and Hf at 400 eV": 7.959, "As_d and Hf_pv at 400 eV": 9.043, "As_sv_GW and Hf_sv_GW at 900 eV": 9.656}, "error_in_%": {"As and Hf at 400 eV": -18.2, "As_d and Hf_pv at 400 eV": -7.0, "As_sv_GW and Hf_sv_GW at 900 eV": -0.7}}, {"distance_Å": 1.8, "all_electrons_eV": 0.535, "VASP_eV": {"As and Hf at 400 eV": 0.049, "As_d and Hf_pv at 400 eV": 0.296, "As_sv_GW and Hf_sv_GW at 900 eV": 0.465}}, {"distance_Å": 2.0, "all_electrons_eV": -3.438, "VASP_eV": {"As and Hf at 400 eV": -3.629, "As_d and Hf_pv at 400 eV": -3.503, "As_sv_GW and Hf_sv_GW at 900 eV": -3.485}}, {"distance_Å": 2.2, "all_electrons_eV": -4.758, "VASP_eV": {"As and Hf at 400 eV": -4.811, "As_d and Hf_pv at 400 eV": -4.772, "As_sv_GW and Hf_sv_GW at 900 eV": -4.774}}, {"distance_Å": 2.4, "all_electrons_eV": -4.819, "VASP_eV": {"As and Hf at 400 eV": -4.796, "As_d and Hf_pv at 400 eV": -4.81, "As_sv_GW and Hf_sv_GW at 900 eV": -4.808}}]}, "notes_on_the_results": {"doubts": ["At 1.3, 2.2 Å a coupled-cluster amplitude is over 0.25, so one determinant describes the pair poorly, and MP2 and CCSD(T) are less sure there."]}, "run_times": ["a free atom's levels in PySCF, in r²SCAN and then Hartree–Fock, to choose its frozen core, 2 runs (1 atoms): 3 to 20 s each on 16 vCPUs (AMD EPYC, Intel Xeon).", "all-electron runs of a free atom in PySCF: a search of its configurations in r²SCAN, and then LDA, PBE0, ωB97M-V, Hartree–Fock, MP2 and CCSD(T), 2 runs (1 atoms): 27 to 361 s each on 16 vCPUs (AMD EPYC, Intel Xeon).", "all-electron runs of the pair at each distance in PySCF: a search of its configurations in r²SCAN, and then LDA, PBE0, ωB97M-V, Hartree–Fock, MP2 and CCSD(T) (2 atoms): 8,354 s on 32 vCPUs (AMD EPYC).", "a search of the pair's configurations, in all-electron Hartree–Fock in PySCF (2 atoms): 3,969 s on 32 vCPUs (Intel Xeon).", "all-electron runs of a free atom in PySCF, from each high-spin filling of its s and d orbitals: r²SCAN, LDA, PBE0, ωB97M-V, Hartree–Fock, MP2 and CCSD(T) (1 atoms): 365 s on 16 vCPUs (Intel Xeon).", "all-electron r²SCAN single points without spin in PySCF, of the pair and its atoms (2 atoms): 301 s on 16 vCPUs (Intel Xeon)."]}